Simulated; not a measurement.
{"formula": "SbF3", "space_group": "P2_12_12_1", "property": "Mössbauer parameters", "of": {"nucleus": "121Sb"}, "method": {"name": "r²SCAN", "program": "dft", "known_error": "In our tests its isomer shifts missed 16 measured ones by 0.5 mm/s on average, and its quadrupole couplings missed 83 measured ones of various elements, three of them Sb's, by 10% in the median."}, "notes": ["The parameters are for atoms at rest. Velocities are for the γ ray of 37.13 keV. The coupling is eQVzz, for the ground level's tabulated quadrupole moment Q of −543 mb (Stone, IAEA, INDC(NDS)-0833, 2021).", "The isomer shift is against InSb, from the density at the nucleus by a straight line that is fitted to the measured shifts of 16 sites. In our tests that line put InSb itself at +0.47 mm/s, and not at zero. How well it ranks similar crystals hasn't been tested.", "Spin–orbit coupling is left out, which can move the gradients at and beside Sb. In our tests it moved some heavy elements' by next to nothing, and Bi's in Bi₂Se₃ by over half.", "The remaining notes are on the crystal's structure and ground state.", "The gap of a halide in r²SCAN is typically 25 to 35% too narrow, by our tests."], "values": {"sites": {"Sb": {"isomer_shift_mm_per_s": -6.81, "quadrupole_coupling_mm_per_s": 16.68, "Vzz_1e21_V_per_m2": -38.0, "asymmetry": 0.14, "Vzz_axis": "at 44° to its shortest bond (to F)"}}}, "structure": {"cell": {"a": 4.503, "b": 7.565, "c": 7.622}, "sites": [["Sb", "4a", 0.1063, 0.236, 0.2426], ["F", "4a", 0.1439, 0.8394, 0.0761], ["F", "4a", 0.1904, 0.4964, 0.1889], ["F", "4a", 0.2641, 0.229, 0.91]], "relaxed_in": "r²SCAN", "starting_structure": "a calculated one from the Open Quantum Materials Database"}, "ground_state": {"method": "r²SCAN", "program": "dft", "energy_above_hull_meV_per_atom": 5, "magnetic_order": "none"}, "notes_on_the_results": {"notes": ["By Löwdin's projections, Sb's valence shell holds 1.79 s and 1.46 p electrons, of which the p orbital along the axis of Vzz holds 0.65 electrons, and the two across it 0.40 each on average. These counts move charge from anions to cations, so they compare only between sites with like neighbours, and to about 0.03 electron. In our tests such counts followed large changes of a gradient, but not always those of about 10%. In a few test crystals an s electron was worth about −19 mm/s of shift, and a p electron +1.", "The remaining notes are on the crystal's structure and ground state.", "The crystal lies 5 meV per atom above another structure of this formula, a measured one (COD 1527327) in space group Ama2, made of separate SbF₃ molecules."]}, "run_times": {"this_property": ["r²SCAN single point with electric field gradients (16 atoms, 160 k-points): 41 s on 4 vCPUs (Intel Xeon).", "r²SCAN single point (16 atoms, 160 k-points): 65 s on 4 vCPUs (Intel Xeon).", "Together these used 7.1 vCPU-minutes."]}}